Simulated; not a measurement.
{"formula": "Ba4CaB3N6", "space_group": "Im-3m", "property": "surface energy and work function", "of": {"face": "(1 0 0)", "termination": "half a plane of Ba, with N at 0.62 Å beneath it as cut"}, "method": {"name": "r²SCAN on a slab", "program": "dft", "known_error": "In our r²SCAN tests, work functions were 0.2 eV too low on average and up to 0.7 (37 faces of 16 crystals), and five elements' mean surface energies within 21% of measurement; compounds' are untested."}, "notes": ["The surface stress is rough: in our test on one face of a metal, it went from 0.8 to 1.9 N/m with the mesh and the thickness.", "The cut leaves half of one plane on each side, and a face that ends in a whole plane can have very different values.", "The cut breaks 19.2 Ba–N (2.86 Å) and 3.2 Ca–N (2.59 Å) bonds per nm², for the two new faces together.", "The slab is bare and stoichiometric. A learned potential (PET-OMat) chose its cut and starting positions, from which r²SCAN relaxed it. A reconstruction may have been missed, and no other thickness was tried."], "caution": "Some of these results are doubtful; see the notes after them.", "values": {"surface_energy_J_per_m2": 0.37, "work_function_eV": 2.44, "tensile_surface_stress_averaged_over_directions_N_per_m": 1.1, "outer_atoms_move_out_from_slab_middle_A": {"Ba": -0.09}}, "structure": {"cell": {"a": 7.899}, "sites": [["Ba", "8c", 0.25, 0.25, 0.25], ["Ca", "2a", 0, 0, 0], ["B", "6b", 0, 0.5, 0.5], ["N", "12e", 0.3281, 0, 0]], "relaxed_in": "r²SCAN", "starting_structure": "a guess, made by putting other elements into another crystal's structure, and relaxing or resizing it with learned potentials", "slab": {"atoms": 42, "thickness_A": 11.8, "surface_cell": {"a": 7.9, "b": 7.9, "gamma": 90.0}}}, "ground_state": {"method": "r²SCAN", "program": "dft", "energy_above_hull_meV_per_atom": 49, "magnetic_order": "none"}, "notes_on_the_results": {"notes": ["Those differ slightly, which adds to the error of any difference between the runs, and can by itself fail a check.", "The atoms of so soft a crystal can stay where the learned potential left them, with forces under the limit, so the outer atoms' moves are unsure.", "The remaining notes are on the crystal's structure and ground state.", "The ground state's Fermi level lies about 0.3 eV above a gap of about 2.9 eV, with 1 electron between them for every 14 atoms."]}, "run_times": {"this_property": ["The learned potential PET-OMat, first guess at the structure, which DFT may not use (14 atoms): 8 s on 4 vCPUs (AMD EPYC).", "The learned potential PET-OMat, screening and relaxations of candidate slabs, 3 runs (at most 112 atoms): from 88 s (1 face) to 6.6 min (7 faces) on 16 vCPUs (AMD EPYC), summing to 13 min.", "r²SCAN relaxation in a fixed cell, 3 runs (cell with vacuum): from 25 s (42 atoms, 25 k-points, 6 steps) to 1.8 min (56 atoms, 24 k-points, 9 steps) on 16 vCPUs (AMD EPYC), summing to 2.7 min.", "r²SCAN single point (42 atoms, 49 k-points, cell with vacuum): 58 s on 16 vCPUs (AMD EPYC).", "r²SCAN single point, 2 runs (14 atoms): 93 s (768 k-points) and 1.7 min (833 k-points) on 4 vCPUs (Intel Xeon).", "r²SCAN single point, 3 runs: from 25 s (28 atoms, 64 k-points, cell with vacuum) to 57 s (56 atoms, 40 k-points, cell with vacuum) on 16 vCPUs (AMD EPYC), summing to 2.1 min.", "r²SCAN single point with band energies (28 atoms, 64 k-points, bands at 13 k-points, cell with vacuum): 28 s on 16 vCPUs (AMD EPYC).", "Together these used 5.3 vCPU-hours.", "These runs were for 3 cuts of its faces together."]}}